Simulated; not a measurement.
{"formula": "PtTiO4", "space_group": "I4_1md", "property": "refractive index and optical absorption", "method": {"name": "r²SCAN by independent particles, moved to HSE06's gap, without excitons, local fields, phonons or spin–orbit coupling", "program": "dft", "known_error": "In our tests on 54 crystals with direct gaps over 1.2 eV, it missed the refractive index measured below the gap by 3% on average, while Abbe numbers were about a quarter too high, and absorption near the edge was often only half the measured."}, "notes": ["The onsets share the error of HSE06's gap. We have no test on such crystals, and in our tests on nine compounds of Pd, Pt or Ir without moments, none an oxide, fluoride or chloride, HSE06 missed the measured gap by 0.3 eV on average, either way.", "Coordinates of k are in the reciprocal axes of the conventional cell."], "caution": "Some of these results are doubtful; see the notes after them.", "values": {"refractive_index_at_long_wavelengths": 2.64, "electronic_permittivity": 6.97, "refractive_index_at_589_nm": 2.82, "refractive_index_at_589_nm_by_polarisation": {"across c": 2.75, "along c": 2.96}, "birefringence_at_long_wavelengths": 0.185, "birefringence_at_589_nm": 0.212, "abbe_number": null, "onset_of_direct_absorption_at_1_per_μm_eV": 2.85, "onset_above_band_gap_eV": 0.52, "onset_of_direct_absorption_at_10_per_μm_eV": 3.22, "direct_absorption_at_589_nm_per_μm": 0, "efficiency_of_an_ideal_solar_cell_0.5_μm_thick_by_direct_absorption_percent": 6.9}, "structure": {"cell": {"a": 6.497, "c": 6.086}, "sites": [["Pt", "4a", 0, 0, 0], ["Ti", "4a", 0, 0, 0.4932], ["O", "8b", 0, 0.3052, 0.5048], ["O", "8b", 0, 0.3063, 0.9893]], "relaxed_in": "r²SCAN", "starting_structure": "a calculated one from the Alexandria database"}, "ground_state": {"method": "r²SCAN", "program": "dft", "energy_above_hull_meV_per_atom": 18, "magnetic_order": "none"}, "notes_on_the_results": {"notes": ["Every transition is moved up by 1.30 eV, which makes the least direct gap 2.36 eV, as in HSE06. The band gap in HSE06 is 2.33 eV, and without phonons nothing is absorbed between the two.", "The transition across r²SCAN's least direct gap, at a point near k = (0, 0, 0.75), is forbidden or nearly so: its Kane energy 2|p|²/m is under 0.01 eV. No transition at that point up to 3.0 eV higher has a mean Kane energy of 1 eV.", "Direct absorption that is under 1 per μm, but can still matter in a thick piece, begins at the least direct gap of 2.36 eV.", "Some polarisation reaches 1 per μm at 2.80 eV, and at 2.91 eV all of them do, a spread of 0.10 eV. By axis, it is first reached at 2.80 eV across c and 2.91 eV along c.", "Up to 9 eV, the mean ε₂, smoothed, has peaks of 7.9 at 4.6 eV, 8.5 at 6.1 eV, 8.3 at 6.7 eV and 8.8 at 7.3 eV.", "The mean index rises by 0.1821 from 656 to 486 nm, for an Abbe number of 10.0, which doesn't count, since the crystal absorbs at or near those wavelengths.", "Sunlight (AM1.5G) offers 8.6 mA/cm² above the band gap of 2.33 eV, of which a film 500 nm thick on a mirror, with no reflection at its front, absorbs 3.8. With only the radiative loss of a perfect absorber with that gap, a film's efficiency would be 6.9%. That is as uncertain as the absorption near the edge.", "The shift exceeds the gap that it corrects, so the strength of the absorption near the edge is uncertain. If p, d or f levels of Pt form a band edge, spin–orbit coupling mixes them, which can brighten a weak or forbidden transition, though not one that parity forbids, and can shrink the spread between polarisations.", "The remaining notes are on the crystal's structure and ground state.", "In our tests on compounds of Rh, Ir, Pd, Pt or Au with oxygen or a halogen, so narrow a gap in r²SCAN was typically 45 to 65% narrower than HSE06's, which may itself be too wide."]}, "run_times": {"this_property": ["HSE06 single point with band energies (12 atoms, 5×5×5 k-mesh, bands at 6 k-points): 56 s on 16 vCPUs (AMD EPYC).", "r²SCAN single point with independent-particle optics, 2 runs (12 atoms, 5×5×5 k-mesh): 11 s (1 k-point for the optics, 36 empty bands) and 84 s (51 empty bands) on 4 vCPUs (AMD EPYC).", "Together these used 21 vCPU-minutes."]}}